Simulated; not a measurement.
{"property": "capture of carriers at a defect's level", "host": "monoclinic HfO₂", "formula": "HfO2", "space_group": "P2_1/c", "defect": "Sr on a site of Hf next to Ta on a site of Hf", "symbol": "Sr_Hf–Ta_Hf", "level": "(0/-1)", "series": ["Capture at the levels of Sr_Hf–Ta_Hf in monoclinic HfO₂", "Capture at the (0/-1) level of Sr_Hf in monoclinic HfO₂, alone and with a neighbouring defect", "Capture at the (0/-1) level of Ta_Hf in monoclinic HfO₂, alone and with a neighbouring defect"], "method": "Every value is calculated by DFT, and not measured, in our plane-wave PAW DFT code. Each is under its method's name: the screened hybrid HSE06; DD-r²SCAN, which is r²SCAN with a share of 1/ε∞ = 0.22 of unscreened exact exchange; the middle-range hybrid HISS; or plain r²SCAN, whose gap is too narrow. The cell has 144 sites, on r²SCAN's lattice, with one mean-value k-point and smooth cutoffs centred on 510 eV (HSE06 and HISS) and 540 eV (DD-r²SCAN and r²SCAN). Each charge's start came from a search of many sites, shapes and spins in r²SCAN and HSE06, on an earlier build. HSE06 relaxed those starts. To find two states that a downhill path joins, one charge's structure is then given the other charge and relaxed. Each method relaxed both states at those spins, and followed each along the line through the minima, with closed shells kept unpolarised. Lower electronic states were searched for at both minima's structures, and not at the other points. The points take a looser SCF tolerance than the default, which moved a test's energy by under 0.2 meV. Where the carrier leaves its orbital on the defect, the difference of the two curves is extended as a straight line. Levels have Kumagai and Oba's correction (Phys. Rev. B 89, 195205), and count from that method's own band edges. The ions beyond the cell are added, as a second vibration that a point charge displaces, to the relaxation energies, Huang–Rhys factors, light, barriers and cross-sections. Cross-sections follow Alkauskas, Yan and Van de Walle (Phys. Rev. B 90, 075202), on each method's anharmonic curves. All take HSE06's electron–phonon coupling with the bands within 26 meV of the edge, uncorrected for the cell's charge, and a point charge's Sommerfeld factor at HSE06's harmonic mean mass. That analysis is by our own code. There is no spin–orbit coupling, dispersion term, vibrational entropy or narrowing of the gap by vibrations.", "lab_check": {"result": "This kind missed most of the marks that were set before it was compared with measurements. Only its levels passed. The figures are HSE06's, mostly for Si, Ge and GaN, and no gate oxide or silicon nitride was checked.", "levels": "Passed in HSE06 and DD-r²SCAN, and missed in the other two. 55 of 57 were found, and missed by 0.13 eV on average (10% of the gap), and by up to 0.67. DD-r²SCAN's missed by 0.13, HISS's by 0.18 and r²SCAN's by 0.28. Differences within a host missed by 0.14 eV, which is 90% of their mean size, though those over 0.2 eV had the right sign in 93% of pairs. The only three in oxides (Ga₂O₃ and ZnO) were all about 0.4 eV too shallow (34 to 71% of their depth). HSE06's gaps of GaN and AlN are 8% too narrow, and the other hybrids' 5 to 16% too wide. Oxides' gaps may be further off.", "relaxation_energies": "Missed. 20 were too large by 0.17 eV on average (53% of the measured mean), as an offset and not a factor, and the other hybrids' were larger still. In GaN about 0.07 eV of that comes from how the measured ones are defined. Changes within a host were good to 28%, and those over 0.1 eV had the right sign in 96% of pairs. Ten phonon energies were 37% too low, largely as they leave out the ions beyond the cell.", "light": "Missed. All 16 energies were too low, by 0.45 eV on average (17%; DD-r²SCAN's missed by 12% and HISS's by 11%) and by up to 1.3 in ZnO, though changes over 0.2 eV within a host all had the right sign. Ten widths in GaN were within 11% on average, but their order was unreliable.", "cross_sections": "Missed badly. 30 of 44 got a value. The 16 that release under three times their relaxation energy were off by a median factor of 10, and by up to 10⁵. The other 14 were off by a median factor of about 6,000, and by up to 10¹⁰ or more, nearly all too low, as were all 7 at attractive centres.", "barriers": "Missed. The cross-sections' own had a value for only 11, which missed by 0.02 eV on average, or as much as their size. Of the 16 classical barriers on the curves, 8 were under 0.1 eV, and the rest were 0.12 to 2.3 eV. So a high barrier or a small cross-section here doesn't show that the real capture is slow."}, "known_error": "A random sample, of 69 levels of 25 defects, was repeated in HSE06 in a cell about twice as large, at one k-point. In gaps over 2 eV the levels moved by 0.3% of the gap on average, the relaxation energies by 1.5% of their mean and the barriers by 5% of theirs. In narrower gaps those were 1.3%, 7% and 27%, the last mostly in a few cases. Cross-sections typically moved under twofold, but at worst by over 10⁵ (in Ge). By the later, fuller set of those repeats, about one in nine distances between the minima, and one in seven Huang–Rhys factors, moved by 10% or more. Searching 26 crossings in all coordinates changed their barriers by about 20% of their mean, and lowered 5 by over 0.1 eV. In a small cell, VASP's HSE06 repeated 172 sums of the two relaxation energies to 0.3% of their mean in the wider gaps, and to 0.5% in the narrower. In one more it ended in another electronic state, and was 55% higher. A barrier that rests on an extended curve is rough. Searching 61 defects again, with three times the random moves, found a lower state at 7 of their 183 stable charges (4%).", "definitions": "Q is the mass-weighted distance along the straight line from the higher charge's minimum (x = 0) to the lower's (x = 1). A charge's relaxation energy is its energy at the other's structure above its own minimum. Its phonon energy is from the cell's curvature along Q about that minimum, and its Huang–Rhys factor counts the phonons in its relaxation. A barrier on the curves is the least classical energy at which the two states meet, with the carrier at its band's edge. Tunnelling or a crossing off the line can make a real activation energy far lower, and a repulsive centre's field adds to it. Marcus's is (released − λ)²/4λ, for the mean relaxation energy λ, where the two are within twofold. A capture is inverted if it releases more than the final charge's relaxation energy. Light's energies are vertical ones, between the level and that band's edge. They're given where they lie in the gap and both charges keep the carrier on the defect, and don't show that it glows. A width is at half height, for a Gaussian. It takes one vibration along the line for all those in the cell, and so is narrower than they would give wherever soft and stiff ones both take part. A cross-section is for direct capture by many phonons alone, into one final structure, and is the coefficient over √(3kT/m), with the density-of-states mass. It leaves out capture through excited or hydrogen-like states, other vibrations, Auger capture and light, so a real one can be far larger. The carrier is taken to be in its band, though many oxides trap holes by themselves. A host's atom between the sites, with an empty site beside it, has sometimes just swung aside by about 1 Å, with its bonds whole. A small v is a vacancy.", "notes_with_values_in_HSE06_unless_they_name_another_method": ["In this host HSE06 traps a hole with no defect, about 0.11 eV from its band's edge. So a defect binds one only by as much as its level is deeper than that.", "Some of these results are doubtful; see the notes after them."], "band_gap_eV": {"HSE06": 5.72, "DD-r²SCAN": 6.58, "HISS": 6.58, "r²SCAN": 4.59}, "level_above_valence_band_eV": {"HSE06": 0.97, "DD-r²SCAN": 1.42, "HISS": 1.43, "r²SCAN": 0.32}, "distance_between_the_minima_u½Å": {"HSE06": 3.67, "DD-r²SCAN": 3.66, "HISS": 3.58, "r²SCAN": 3.5}, "longest_move_of_an_atom_Å": {"HSE06": 0.26, "DD-r²SCAN": 0.27, "HISS": 0.27, "r²SCAN": 0.24}, "part_of_each_relaxation_energy_from_ions_beyond_the_cell_eV": 0.28, "states": [{"charge": 0, "net_spin_μB": 1, "structure_in_HSE06": "One Sr lies on a 7-fold site of Hf, with 7 O at 2.31 to 2.46 Å. One Ta lies on a 7-fold site of Hf, with 7 O at 1.86 to 2.22 Å. Those two atoms are 3.96 Å apart.", "relaxation_is_a_rough_one_from_an_extended_curve_in": "HSE06, DD-r²SCAN and r²SCAN", "relaxation_energy_eV": {"HSE06": 1.29, "DD-r²SCAN": 1.39, "HISS": 1.45, "r²SCAN": 0.95}, "phonon_energy_meV": {"HSE06": 27, "DD-r²SCAN": 28, "HISS": 30, "r²SCAN": 24}, "Huang_Rhys_factor": {"HSE06": 40.0, "DD-r²SCAN": 42.0, "HISS": 42.0, "r²SCAN": 31.0}}, {"charge": -1, "net_spin_μB": 0, "structure_in_HSE06": "One Sr lies on a 7-fold site of Hf, with 7 O at 2.26 to 2.44 Å. One Ta lies on a 7-fold site of Hf, with 7 O at 1.85 to 2.22 Å. Those two atoms are 3.98 Å apart.", "relaxation_energy_eV": {"HSE06": 1.66, "DD-r²SCAN": 1.71, "HISS": 1.78, "r²SCAN": 1.42}, "phonon_energy_meV": {"HSE06": 28, "DD-r²SCAN": 29, "HISS": 30, "r²SCAN": 27}, "Huang_Rhys_factor": {"HSE06": 52.0, "DD-r²SCAN": 53.0, "HISS": 53.0, "r²SCAN": 45.0}}], "electron_capture": {"reaction": "Sr_Hf–Ta_Hf(0) + e⁻ → Sr_Hf–Ta_Hf(-1)", "centre": "neutral", "energy_released_eV": {"HSE06": 4.74, "DD-r²SCAN": 5.16, "HISS": 5.15, "r²SCAN": 4.27}, "Marcus's_barrier_eV": {"HSE06": 1.82, "DD-r²SCAN": 2.1, "HISS": 1.93, "r²SCAN": 2.0}, "emitted_light_eV": {"HSE06": 3.09, "DD-r²SCAN": 3.45, "HISS": 3.37, "r²SCAN": 2.85}, "its_width_at_0_K_eV": {"HSE06": 0.62, "DD-r²SCAN": 0.63, "HISS": 0.65, "r²SCAN": 0.59}, "direct_multiphonon_cross_section_at_300_K_cm²": {"HSE06": "under 1e-24", "DD-r²SCAN": "under 1e-24", "HISS": "under 1e-24", "r²SCAN": "under 1e-24"}, "in_HSE06": {"coupling_eV_per_u½Å": 0.026, "coupling_taken_at": "Sr_Hf–Ta_Hf(0)", "Sommerfeld_factor_at_300_K": 1.0}}, "hole_capture": {"reaction": "Sr_Hf–Ta_Hf(-1) + h⁺ → Sr_Hf–Ta_Hf(0)", "centre": "attractive", "energy_released_eV": {"HSE06": 0.97, "DD-r²SCAN": 1.42, "HISS": 1.43, "r²SCAN": 0.32}, "barrier_rests_on_an_extended_curve_in": "HSE06, DD-r²SCAN and r²SCAN", "barrier_on_the_curves_eV": {"HSE06": 0.02, "DD-r²SCAN": 0.0, "HISS": 0.0}, "Marcus's_barrier_eV": {"HSE06": 0.04, "DD-r²SCAN": 0.0, "HISS": 0.01, "r²SCAN": 0.16}, "absorbed_light_that_frees_the_carrier_eV": {"HSE06": 2.63, "DD-r²SCAN": 3.13, "HISS": 3.21, "r²SCAN": 1.74}, "doubts_on_the_cross_section": "A value over 1.4e-14 cm² passes what s-wave scattering allows at 300 K, so it only shows that the capture is very fast.", "direct_multiphonon_cross_section_at_300_K_cm²": {"HSE06": 2.6e-14, "DD-r²SCAN": 5.8e-14, "HISS": 5.7e-14, "r²SCAN": 6.4e-16}, "its_range_among_the_hybrids_in_decades": 0.3, "in_HSE06": {"coupling_eV_per_u½Å": 0.009, "coupling_taken_at": "Sr_Hf–Ta_Hf(0)", "Sommerfeld_factor_at_300_K": 15.0, "coefficient_at_300_K_cm³_per_s": 1.7e-07, "cross_section_cm²": {"150 K": 4.9e-14, "450 K": 1.7e-14}, "its_activation_energy_near_300_K_eV": -0.02}}, "agreement_between_methods": {"the_level_lies": {"in the gap's lower half": "HSE06, DD-r²SCAN, HISS and r²SCAN"}, "the_lower_barrier_on_the_curves_is": {"the hole's": "HSE06, DD-r²SCAN, HISS and r²SCAN"}, "the_electron's_capture_is": {"inverted": "HSE06, DD-r²SCAN, HISS and r²SCAN"}, "the_hole's_capture_is": {"not inverted": "HSE06, HISS and r²SCAN", "inverted": "DD-r²SCAN"}, "range_of_λ_among_the_hybrids_as_percent_of_its_mean": 9}, "atoms_in_HSE06": {"orbital_that_takes_the_carrier": "By Löwdin's projections at x = 0.5 and one k-point, which can make like atoms differ, it has 47% on O9 (mostly p) and 33% on O14 (mostly p), and 7% on the half of the atoms that is furthest from the defect.", "bonds_and_near_distances_that_change_most_Å_from_0_to_-1": ["O9–O14 2.08 → 2.42", "O15–Hf2 2.107 → 2.245", "Hf3–O14 2.191 → 2.075", "O9–Sr1 2.365 → 2.260", "Hf2–O14 2.447 → 2.356", "Hf2–O9 2.029 → 1.939", "Hf1–O13 2.075 → 2.164"], "columns": "atom | place at x = 0, in Å from the defect's middle | move to x = 1, in Å | moments at x = 0 and 1, in μB | Bader charges likewise", "nearest_atoms": ["Sr1 | -1.40 -1.38 0.21 | -0.08 0.04 0.00 | 0.03 0.00 | 1.60 1.59", "Ta1 | 1.40 1.38 -0.21 | 0.00 -0.02 -0.01 | 0.00 0.00 | 3.08 3.07", "O1 | -0.17 0.44 -0.49 | -0.01 0.01 0.00 | 0.00 0.00 | -1.27 -1.26", "O3 | 2.04 -0.02 1.17 | 0.00 -0.04 -0.02 | 0.00 0.00 | -1.38 -1.39", "O4 | 2.94 2.43 -1.14 | 0.00 -0.01 0.00 | 0.00 0.00 | -1.38 -1.39", "O5 | 0.73 1.99 -2.09 | 0.00 -0.01 -0.01 | 0.00 0.00 | -1.34 -1.34", "O6 | 2.52 2.40 1.42 | 0.00 -0.03 -0.01 | 0.00 0.00 | -1.39 -1.39", "O7 | 2.45 -0.18 -1.39 | 0.00 0.00 0.00 | 0.00 0.00 | -1.40 -1.40", "O8 | -2.27 -2.89 -1.32 | -0.01 0.00 -0.01 | 0.00 0.00 | -1.40 -1.40", "O9 | 0.73 -2.33 0.60 | -0.25 -0.06 0.00 | 0.52 0.00 | -1.03 -1.34", "O10 | -0.70 -0.60 2.35 | 0.00 0.01 0.00 | 0.00 0.00 | -1.34 -1.35", "O11 | -2.71 -2.95 1.50 | -0.03 0.00 0.01 | 0.00 0.00 | -1.39 -1.39", "O12 | -2.65 -0.14 -1.50 | -0.03 0.02 -0.03 | 0.00 0.00 | -1.40 -1.40", "Hf1 | 0.95 -1.65 2.56 | 0.00 -0.06 -0.12 | 0.00 0.00 | 2.74 2.74", "O13 | 1.66 -0.20 3.86 | 0.00 -0.02 -0.03 | 0.00 0.00 | -1.41 -1.41", "O14 | 2.58 -2.75 1.47 | 0.12 -0.06 0.00 | 0.39 0.00 | -1.16 -1.41", "Hf3 | 3.19 -4.32 2.87 | 0.01 0.04 -0.02 | 0.02 0.00 | 2.77 2.76", "O15 | 2.51 -5.43 -1.43 | 0.00 0.01 0.02 | 0.00 0.00 | -1.41 -1.41"]}, "curves_in_HSE06": {"columns": "x | Q in u½Å | the cell's energy in eV above its own minimum, of Sr_Hf–Ta_Hf(0) | of Sr_Hf–Ta_Hf(-1). Brackets mark a point that the curve leaves out, as one charge's electrons are changing their state there or before it, and a dash one that wasn't obtained.", "points": ["-1.32 | -4.87 | 2.616 | (7.953)", "-1.00 | -3.67 | 1.418 | 5.904", "-0.68 | -2.48 | 0.619 | 4.066", "-0.35 | -1.29 | 0.159 | 2.578", "0.00 | 0.00 | 0.000 | 1.374", "0.25 | 0.92 | 0.073 | 0.759", "0.50 | 1.84 | 0.276 | 0.332", "0.75 | 2.76 | 0.580 | 0.082", "1.00 | 3.67 | (0.818) | 0.000", "1.69 | 6.20 | (1.395) | 0.596", "2.06 | 7.56 | (2.176) | 1.399", "2.44 | 8.98 | (3.352) | 2.601"]}, "host_crystal": {"primitive_cell_Å": ["5.1136 0.0000 -0.0068", "0.0000 5.1816 0.0000", "-0.8647 0.0000 5.2237"], "supercell_matrix": [[-1, 2, -1], [1, 2, 1], [2, -1, -1]], "nearest_image_Å": 12.4, "means_over_directions_in_r²SCAN": {"optical_permittivity": 4.55, "static_permittivity": 17.6, "mean_longitudinal_optical_phonon_meV": 83}, "masses_of_one_band_and_valley_in_HSE06": {"electron": {"density_of_states": 1.6, "harmonic_mean": 1.3}, "hole": {"density_of_states": 3.1, "harmonic_mean": 2.7}}}, "notes_on_the_results": {"notes_with_values_in_HSE06_unless_they_name_another_method": ["Sr_Hf–Ta_Hf(0) is never the lowest charge (a negative U), by at least 0.03 eV: +1 and -1 are equal at 0.98 eV from the valence band's edge.", "This Sr_Hf–Ta_Hf(-1) lies 0.03 eV above the lowest that was found at that charge. The level between the two charges' lowest states is at 0.95 eV from the valence band's edge."]}, "run_times": ["HSE06 relaxation and search for lower electronic states in our DFT code, 3 runs (144 atoms): 31 to 38 s each on one H100.", "HSE06 in our DFT code: both charges' relaxations, the points of both curves, and the searches for lower electronic states (144 atoms): 260 s on one H100.", "HSE06 relaxation of the perfect supercell, and band edges in the primitive cell, in our DFT code (144 atoms): 19 s on one H200.", "HSE06 electron–phonon couplings with the band edges in our DFT code (144 atoms): 118 s on one H100.", "DD-r²SCAN in our DFT code: both charges' relaxations, the points of both curves, and the searches for lower electronic states (144 atoms): 318 s on one H100.", "DD-r²SCAN relaxation of the perfect supercell, and band edges in the primitive cell, in our DFT code (144 atoms): 17 s on one H200.", "HISS in our DFT code: both charges' relaxations, the points of both curves, and the searches for lower electronic states (144 atoms): 372 s on one H100.", "HISS relaxation of the perfect supercell, and band edges in the primitive cell, in our DFT code (144 atoms): 49 s on one H200.", "r²SCAN in our DFT code: both charges' relaxations, the points of both curves, and the searches for lower electronic states (144 atoms): 1,385 s on 32 vCPUs (AMD EPYC 9755).", "r²SCAN relaxation of the perfect supercell, and band edges in the primitive cell, in our DFT code (144 atoms): 20 s on 32 vCPUs (AMD EPYC)."]}